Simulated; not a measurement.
{"material": "amorphous SiO₂/largely crystalline HfO₂ with an oxide layer of Sn, at 10.9×10¹⁴ cations/cm²", "family": "thinner and thicker dipole layers between amorphous silica and largely crystalline hafnia", "design": {"dopant": "Sn", "codopant": null, "share": 50, "cations": 12}, "added_cations_1e14_per_cm2": {"Sn": 10.88}, "method": "Learned potentials made this structure. NEP89 quenched the two films, and PET-MAD relaxed them, and then, with every mass set to 25 u, melted the middle of the stack at 5000 K, held it at 3200 K for 4.5 ps, cooled it to 1400 K in 9 ps and then to 100 K, and relaxed it. r²SCAN at 500 eV (PAW, Γ point, dipole correction) then relaxed it for up to 12 steps, towards 0.12 eV/Å. Atoms tagged 0 stayed where the potentials put them, and those tagged 2 moved as one body. The undoped stacks' and crystalline oxides' values were calculated beforehand in the DFT code, with the same PAW files. A threshold shift is the vacuum step of a blank, which is the same stack with a layer of HfO₂, less this stack's. The blank's layer has as many cations as this one. What HSE06 adds to the blank is taken from a blank with eight. No cell was tested for whether bonds still join the silica to the hafnia.", "check_against_measurements": "At this dose the method failed its check. With La, Al and Y, mean shifts from the blank were 0.37 V off, where predicting no shift gives 0.29, though the three came out in the measured order. From the stack with no layer, which wasn't the check's zero, they were 0.20 V off. The measured values were interpolated or scaled from other doses, and the other elements and quantities are unchecked at this one. No measured shift was compared for Sn.", "limits": "There is no silicon channel, gate metal or fixed charge, and the layer was put at the interface by hand. The potentials have no explicit long-range electrostatics. PET-MAD's energies favour large dipoles more than r²SCAN's do, so it probably exaggerates differences between layers. The slab's free faces can set its gap. The melt's height is fixed by an assumed volume for each oxide, which the added thickness mostly repeats.", "note": "This is one small glass. Its step scatters from glass to glass by 0.6 to 1.2 V, depending on the layer, so only the mean of many is a prediction. A state's shares are as the DFT code divides it among the atoms, and another division would give other shares.", "zero_of_the_shifts": "The blank only adds HfO₂ to HfO₂, which should shift nothing, yet its vacuum step lies 0.41 ± 0.05 V from that of the stack with no layer, for an unknown cause. So the zero of these shifts is unsure by about that much, and those from the blank were mostly more negative than the measured ones.", "threshold_shift_of_all_cells_V": {"mean": 0.073, "standard_error": 0.07, "cells": 122, "mean_from_the_stack_with_no_layer": 0.473}, "r2SCAN": {"vacuum_step_hafnia_less_silica_eV": -0.363, "slab_gap_eV": 1.862, "highest_filled_state_shares": {"Si": 0.0, "O": 0.95, "Hf": 0.04, "Sn": 0.01}, "lowest_empty_state_shares": {"Si": 0.02, "O": 0.59, "Hf": 0.02, "Sn": 0.37}, "threshold_shift_V": -1.066, "largest_force_left_eV_per_angstrom": 0.091, "dopants": {"Sn": {"effective_coordination_number": 4.98, "oxygen_bond_angstrom": 2.032, "share_of_its_oxygens_on_Si": 0.25, "share_of_its_oxygens_on_Hf": 0.55}}, "Si_O_Si_bridges": 43, "oxygens_on_one_Si": 10, "O_O_bonds": 0}, "structure_from_the_learned_potentials": {"cell_angstrom": [10.5, 10.5, 31.0], "elements": "Si Si O O O Si O Si Si O O Si O O Si O O O O O O Si O O Si Si Si Si O O O Si O O O O Si O Si O O O O O Si O O O Si O O Si O Si O O Si O O O Si O Si O O O O O Si O Si O O O O Hf O Hf O Hf O O Hf O Hf Hf O O Hf O O O Hf O Hf O Hf O O O Hf O Hf O Hf Hf O Hf O O O O O O O O O O O O Hf O O O O Hf Hf O O Hf O O O Hf Hf Hf O Hf O O Hf O O O O O O O Sn Sn Sn O O Sn O Sn Sn O O O Sn Sn O O O O O O Sn O O Sn O O O O O O Sn Sn", "tags": "011011000100011110110110101111011001110111111100100100111010000011000100212111112222122221121212211111221112212111212121221212121222212221112211111111111111111111111111111111111111", "positions_angstrom": [[5.265, 9.789, 6.43], [7.486, 5.815, 9.45], [1.189, 3.029, 13.616], [4.364, 3.748, 6.835], [8.535, 5.375, 10.574], [1.215, 4.514, 12.957], [2.082, 4.79, 7.486], [4.171, 7.804, 8.444], [0.012, 1.104, 7.157], [4.443, 10.29, 11.864], [4.382, 6.175, 8.163], [0.307, 8.926, 6.166], [2.952, 1.602, 7.64], [0.088, 1.307, 11.961], [8.426, 9.315, 11.099], [8.624, 0.279, 10.398], [7.111, 3.611, 13.822], [5.263, 8.869, 7.808], [9.104, 2.832, 10.496], [8.996, 9.398, 12.59], [6.665, 4.502, 8.956], [5.626, 7.944, 10.921], [1.78, 2.933, 9.373], [0.81, 10.486, 6.269], [0.908, 1.451, 13.348], [8.231, 9.89, 6.403], [1.808, 6.392, 15.469], [5.674, 6.26, 13.317], [2.907, 5.58, 16.327], [2.296, 0.681, 12.998], [0.596, 0.721, 8.656], [6.744, 2.414, 12.843], [5.724, 1.396, 13.677], [3.448, 6.298, 5.795], [4.139, 8.991, 5.504], [6.753, 9.102, 11.19], [3.323, 0.95, 11.762], [6.38, 2.848, 11.272], [2.056, 1.378, 8.974], [5.345, 6.438, 14.875], [9.107, 8.264, 10.04], [2.09, 7.929, 15.064], [6.41, 6.752, 10.205], [4.998, 4.925, 12.716], [9.737, 4.322, 10.476], [3.791, 2.494, 12.004], [1.498, 8.148, 5.375], [10.365, 4.466, 8.962], [9.119, 1.477, 11.342], [6.758, 9.815, 5.744], [2.825, 8.132, 7.585], [5.776, 3.478, 9.86], [8.307, 6.558, 8.255], [2.994, 7.885, 5.978], [4.279, 8.129, 10.025], [2.744, 0.701, 10.259], [3.927, 4.106, 11.795], [8.932, 0.849, 6.794], [1.302, 5.623, 14.128], [9.318, 9.075, 5.477], [3.603, 5.219, 7.055], [0.397, 2.699, 7.047], [4.455, 2.186, 7.442], [5.073, 0.924, 6.605], [4.45, 4.311, 10.286], [0.047, 4.616, 11.844], [5.297, 2.321, 8.841], [10.45, 8.149, 7.584], [1.056, 3.74, 8.156], [7.272, 6.456, 13.118], [9.045, 8.014, 8.414], [8.076, 9.159, 7.836], [2.056, 5.565, 25.565], [2.518, 4.783, 12.043], [9.051, 5.565, 25.562], [7.38, 0.437, 17.87], [5.612, 4.427, 21.984], [2.2, 3.118, 20.192], [9.125, 4.521, 18.451], [7.234, 0.428, 21.48], [9.045, 2.755, 25.621], [2.05, 0.314, 25.571], [0.302, 1.606, 25.199], [0.306, 0.353, 23.616], [8.84, 2.923, 19.941], [9.058, 9.444, 24.102], [9.056, 0.316, 25.573], [0.302, 3.079, 23.813], [3.804, 6.854, 25.198], [5.456, 6.217, 17.875], [5.599, 9.732, 21.97], [5.553, 8.004, 25.625], [7.188, 5.869, 21.421], [5.549, 0.314, 25.558], [3.713, 5.894, 21.393], [7.311, 0.347, 23.615], [2.054, 4.192, 24.094], [0.994, 4.962, 19.648], [2.131, 1.649, 21.661], [9.172, 6.897, 21.532], [5.467, 3.115, 20.392], [5.588, 1.731, 21.808], [9.049, 4.19, 24.096], [7.289, 5.601, 23.616], [0.277, 5.582, 21.474], [3.894, 0.459, 21.47], [8.113, 1.434, 15.539], [5.546, 4.194, 24.098], [2.056, 2.757, 25.622], [9.04, 4.366, 21.705], [2.054, 8.007, 25.624], [2.136, 9.713, 22.034], [7.92, 9.997, 19.744], [3.716, 9.592, 19.945], [7.308, 8.325, 23.813], [8.874, 1.66, 21.601], [5.549, 5.562, 25.576], [8.991, 9.644, 22.008], [3.791, 0.345, 23.61], [3.26, 7.064, 19.754], [5.554, 9.436, 24.094], [5.546, 2.755, 25.622], [2.016, 4.384, 21.941], [3.804, 8.321, 23.805], [8.658, 9.813, 16.691], [3.798, 1.605, 25.192], [8.778, 10.204, 14.557], [3.8, 3.069, 23.797], [0.385, 9.718, 20.161], [7.303, 6.854, 25.2], [0.306, 8.325, 23.803], [0.308, 5.602, 23.611], [7.296, 3.075, 23.803], [0.279, 0.738, 21.561], [0.306, 6.858, 25.194], [2.055, 9.443, 24.096], [3.808, 5.598, 23.614], [4.874, 8.125, 18.805], [0.264, 2.4, 20.289], [3.882, 1.909, 19.9], [7.299, 1.608, 25.194], [9.058, 8.005, 25.625], [7.053, 1.854, 19.674], [7.495, 7.09, 19.633], [4.284, 3.461, 15.369], [3.873, 4.42, 20.032], [5.091, 7.615, 12.473], [5.461, 6.874, 21.254], [0.515, 1.447, 17.066], [8.306, 3.401, 15.455], [7.455, 5.701, 18.144], [3.522, 8.424, 17.467], [0.57, 6.364, 16.618], [9.894, 8.241, 17.009], [0.806, 9.83, 17.039], [0.489, 4.606, 17.702], [2.648, 9.496, 16.137], [2.583, 1.03, 16.318], [9.665, 8.252, 14.936], [8.199, 6.991, 16.745], [2.024, 8.526, 20.391], [8.347, 6.762, 14.716], [7.004, 9.201, 14.411], [10.297, 3.196, 16.26], [1.614, 2.925, 18.096], [10.207, 7.616, 18.857], [6.114, 9.413, 18.068], [0.148, 0.749, 14.598], [5.484, 9.824, 13.431], [6.882, 4.383, 16.635], [9.217, 5.046, 14.872], [4.862, 5.11, 16.274], [5.838, 1.502, 17.141], [4.275, 10.142, 15.015], [8.108, 1.489, 12.657], [9.291, 1.574, 18.26], [1.737, 6.985, 21.682], [7.034, 4.469, 19.843], [4.542, 1.578, 15.721], [9.063, 8.47, 20.278]]}, "structure_after_r2SCAN": {"cell_angstrom": [10.5, 10.5, 31.0], "elements": "Si Si O O O Si O Si Si O O Si O O Si O O O O O O Si O O Si Si Si Si O O O Si O O O O Si O Si O O O O O Si O O O Si O O Si O Si O O Si O O O Si O Si O O O O O Si O Si O O O O Hf O Hf O Hf O O Hf O Hf Hf O O Hf O O O Hf O Hf O Hf O O O Hf O Hf O Hf Hf O Hf O O O O O O O O O O O O Hf O O O O Hf Hf O O Hf O O O Hf Hf Hf O Hf O O Hf O O O O O O O Sn Sn Sn O O Sn O Sn Sn O O O Sn Sn O O O O O O Sn O O Sn O O O O O O Sn Sn", "tags": "011011000100011110110110101111011001110111111100100100111010000011000100212111112222122221121212211111221112212111212121221212121222212221112211111111111111111111111111111111111111", "positions_angstrom": [[5.265, 9.789, 6.43], [7.475, 5.818, 9.433], [1.256, 3.003, 13.536], [4.364, 3.748, 6.835], [8.509, 5.36, 10.559], [1.204, 4.472, 12.849], [2.082, 4.79, 7.486], [4.171, 7.804, 8.444], [0.012, 1.104, 7.157], [4.478, 10.279, 11.781], [4.382, 6.175, 8.163], [0.307, 8.926, 6.166], [2.952, 1.602, 7.64], [0.102, 1.314, 11.889], [8.445, 9.31, 11.031], [8.649, 0.258, 10.305], [7.103, 3.582, 13.71], [5.263, 8.869, 7.808], [9.068, 2.799, 10.402], [9.05, 9.405, 12.492], [6.665, 4.502, 8.956], [5.629, 7.97, 10.869], [1.777, 2.929, 9.373], [0.81, 10.486, 6.269], [0.942, 1.44, 13.267], [8.231, 9.89, 6.403], [1.841, 6.386, 15.25], [5.722, 6.245, 13.18], [2.956, 5.541, 16.036], [2.313, 0.64, 12.935], [0.596, 0.721, 8.656], [6.753, 2.37, 12.756], [5.743, 1.342, 13.568], [3.448, 6.298, 5.795], [4.139, 8.991, 5.504], [6.772, 9.113, 11.13], [3.35, 0.926, 11.712], [6.373, 2.833, 11.217], [2.056, 1.378, 8.974], [5.549, 6.387, 14.767], [9.136, 8.235, 10.025], [2.124, 7.91, 14.811], [6.389, 6.772, 10.142], [4.949, 4.944, 12.634], [9.69, 4.29, 10.434], [3.793, 2.479, 11.944], [1.498, 8.148, 5.375], [10.365, 4.466, 8.962], [9.133, 1.453, 11.257], [6.758, 9.815, 5.744], [2.825, 8.132, 7.585], [5.772, 3.481, 9.835], [8.307, 6.558, 8.255], [2.994, 7.885, 5.978], [4.259, 8.146, 10.015], [2.751, 0.673, 10.225], [3.902, 4.091, 11.72], [8.932, 0.849, 6.794], [1.257, 5.626, 13.949], [9.318, 9.075, 5.477], [3.603, 5.219, 7.055], [0.397, 2.699, 7.047], [4.455, 2.186, 7.442], [5.073, 0.924, 6.605], [4.437, 4.308, 10.222], [-0.01, 4.522, 11.802], [5.297, 2.321, 8.841], [10.45, 8.149, 7.584], [1.056, 3.74, 8.156], [7.301, 6.446, 12.882], [9.045, 8.014, 8.414], [8.076, 9.159, 7.836], [2.066, 5.357, 25.22], [2.476, 4.746, 11.899], [9.062, 5.357, 25.216], [7.386, 0.39, 17.609], [5.617, 4.245, 21.643], [2.228, 2.968, 19.865], [9.148, 4.442, 18.171], [7.244, 0.277, 21.16], [9.055, 2.548, 25.276], [2.061, 0.106, 25.226], [0.313, 1.398, 24.854], [0.317, 0.145, 23.27], [8.89, 2.794, 19.688], [9.068, 9.236, 23.756], [9.067, 0.108, 25.228], [0.312, 2.871, 23.468], [3.814, 6.647, 24.852], [5.48, 6.134, 17.669], [5.623, 9.556, 21.59], [5.563, 7.797, 25.279], [7.156, 5.73, 21.146], [5.559, 0.106, 25.212], [3.702, 5.724, 21.065], [7.322, 0.14, 23.27], [2.065, 3.984, 23.748], [1.041, 4.841, 19.336], [2.161, 1.494, 21.336], [9.157, 6.711, 21.206], [5.485, 2.961, 20.039], [5.601, 1.569, 21.454], [9.059, 3.982, 23.75], [7.3, 5.393, 23.27], [0.281, 5.439, 21.161], [3.906, 0.308, 21.136], [8.055, 1.367, 15.4], [5.557, 3.986, 23.752], [2.066, 2.549, 25.277], [9.085, 4.172, 21.382], [2.064, 7.799, 25.278], [2.142, 9.544, 21.686], [7.96, 9.885, 19.414], [3.703, 9.472, 19.598], [7.318, 8.117, 23.467], [8.912, 1.482, 21.283], [5.559, 5.355, 25.23], [8.992, 9.46, 21.674], [3.802, 0.138, 23.265], [3.302, 6.94, 19.448], [5.564, 9.228, 23.749], [5.556, 2.547, 25.277], [2.038, 4.221, 21.594], [3.815, 8.113, 23.459], [8.725, 9.734, 16.492], [3.809, 1.397, 24.846], [8.793, 10.159, 14.434], [3.811, 2.861, 23.451], [0.404, 9.574, 19.823], [7.313, 6.646, 24.854], [0.317, 8.117, 23.457], [0.318, 5.394, 23.265], [7.306, 2.867, 23.457], [0.323, 0.572, 21.232], [0.317, 6.65, 24.848], [2.065, 9.235, 23.75], [3.818, 5.39, 23.268], [4.948, 8.046, 18.56], [0.307, 2.239, 19.965], [3.896, 1.758, 19.563], [7.309, 1.4, 24.848], [9.069, 7.797, 25.28], [7.104, 1.741, 19.366], [7.426, 7.046, 19.373], [4.282, 3.41, 15.17], [3.899, 4.28, 19.675], [5.104, 7.637, 12.42], [5.447, 6.72, 20.999], [0.522, 1.367, 16.777], [8.303, 3.353, 15.324], [7.478, 5.622, 17.92], [3.6, 8.262, 17.181], [0.625, 6.331, 16.406], [9.944, 8.15, 16.788], [0.859, 9.716, 16.839], [0.504, 4.529, 17.42], [2.692, 9.415, 15.961], [2.579, 0.958, 16.089], [9.683, 8.174, 14.729], [8.205, 6.943, 16.553], [2.029, 8.367, 20.051], [8.308, 6.731, 14.54], [7.045, 9.129, 14.276], [10.294, 3.144, 15.999], [1.64, 2.838, 17.77], [10.203, 7.444, 18.61], [6.107, 9.373, 17.744], [0.159, 0.758, 14.523], [5.522, 9.783, 13.336], [6.872, 4.286, 16.466], [9.177, 5.015, 14.698], [4.886, 5.044, 16.084], [5.795, 1.528, 17.012], [4.323, 10.085, 14.89], [8.118, 1.454, 12.562], [9.33, 1.491, 17.956], [1.739, 6.829, 21.347], [7.051, 4.369, 19.551], [4.52, 1.541, 15.583], [9.042, 8.321, 19.986]]}, "run_times": ["melt and quench of 2 cells with the learned potential PET-MAD, 64 runs (180 atoms): 2,368 to 6,278 s each on 4 vCPUs (AMD EPYC, Intel Xeon).", "r²SCAN relaxation, 126 runs (180 atoms): 95 to 953 s each on 16 vCPUs (AMD EPYC, Intel Xeon).", "HSE06 single point, 4 runs (180 atoms): 495 to 912 s each on 16 vCPUs (AMD EPYC, Intel Xeon)."]}